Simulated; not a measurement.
{"formula": "CuAu4Al", "space_group": "Cmmm", "property": "plasma frequency and Fermi velocity", "method": {"name": "r²SCAN", "program": "The DFT code and BoltzTraP2 26.3.1", "known_error": "In our tests on 28 metals, its plasma frequencies missed the measured ones by 13% in the median and were mostly too high, most of all in the magnets Fe and FeSn, at 1.7 and 2.6 times the measured."}, "notes": ["The sums over the Fermi surface are at 300 K, without spin–orbit coupling. The plasma frequency is Drude's, unscreened. All electrons are taken to have one mean free path λ, which isn't calculated. Correlations that make electrons heavier are left out."], "caution": "Some of these results are doubtful; see the notes after them.", "structure": {"cell": {"a": 4.065, "b": 25.225, "c": 4.01}, "sites": [["Cu", "4i", 0, 0.286, 0], ["Au", "2a", 0, 0, 0], ["Au", "2c", 0.5, 0, 0.5], ["Au", "4i", 0, 0.1324, 0], ["Au", "4j", 0, 0.2135, 0.5], ["Au", "4j", 0, 0.3671, 0.5], ["Al", "4j", 0, 0.0679, 0.5]], "relaxed_in": "r²SCAN", "starting_structure": "a calculated one from the Alexandria database"}, "values": {"plasma_frequency_eV": 7.36, "rms_fermi_velocity_1e5_m_per_s": 10.7, "resistivity_times_mean_free_path_1e-16_ohm_m2": 10.2, "lowest_plasma_frequency_eV": 6.99, "highest_plasma_frequency_eV": 7.65, "resistivity_times_mean_free_path_along_best_axis_1e-16_ohm_m2": 9.47, "resistivity_times_mean_free_path_along_worst_axis_1e-16_ohm_m2": 11.8}, "ground_state": {"method": "r²SCAN", "program": "dft", "energy_above_hull_meV_per_atom": 62, "magnetic_order": "none"}, "notes_on_the_results": {"notes": ["The plasma frequency is 7.65 eV along a, 7.42 along c and 6.99 along b, with a root mean square of 7.36. On their own k-mesh, these sums have 0.31 states per eV and atom at the Fermi level.", "The resistivity times λ is 9.47 × 10⁻¹⁶ Ω m² along a, 9.79 along c and 11.8 along b, with a harmonic mean of 10.2.", "A check of the slopes at some points suggests that the interpolation makes the plasma frequency about 4% too low."]}, "run_times": {"this_property": ["r²SCAN single point with band energies, 25 runs (12 atoms, 200 k-points): from 9 s (bands at 90 k-points) to 33 s (bands at 824 k-points) on 16 vCPUs (AMD EPYC), summing to 10 min.", "BoltzTraP2, band interpolation and Boltzmann transport, 4 runs (12 atoms, 8 bands): from 16 s (440 irreducible k-points) to 26 s (1,209 irreducible k-points) on 4 vCPUs (Intel Xeon), summing to 79 s.", "BoltzTraP2, band interpolation and Boltzmann transport, 2 runs (12 atoms, 8 bands): 79 s (3,372 irreducible k-points) and 4.5 min (9,061 irreducible k-points) on 32 vCPUs.", "Together these used 5.9 vCPU-hours."]}}